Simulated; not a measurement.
{"formula": "HfTiO4", "space_group": "I4_1md", "property": "Seebeck coefficient against doping and temperature", "of": {"carriers": "electrons"}, "method": {"name": "Boltzmann equation at a constant relaxation time, on r²SCAN's bands with spin–orbit coupling", "program": "The DFT code and BoltzTraP2 26.3.1", "known_error": "In our only tests with gaps over 1 eV in r²SCAN, on three oxides and TiCoSb, whose gaps reach 2.2 eV, it fell short of all 14 measured coefficients, typically by a third."}, "notes": ["BoltzTraP2 interpolated the bands from 190 k-points that symmetry leaves distinct, and misses further points near the edges by about 1 meV.", "Each mass is that of one parabolic band with as many electrons and the same conductivity or Seebeck coefficient.", "The values without an axis are for grains of all orientations side by side.", "While one sign of carrier conducts, the coefficient depends on how the relaxation time changes with energy, and not on its length. The second set of values has scattering in proportion to the density of states, which in doped crystals missed measurements by more, nearly always falling short, and sometimes had the wrong sign.", "Doping only moves the Fermi level in the static crystal's bands, which is crude at 10²¹ per cm³. Phonon drag and polarons are left out, and whether the crystal can be so doped or so heated isn't calculated.", "The remaining notes are on the crystal's structure and ground state.", "The gap in r²SCAN is typically 20 to 30% too narrow, by our tests."], "caution": "Some of these results are doubtful; see the notes after them.", "values": {"net_doping_per_cm3": [1e+18, 1e+19, 1e+20, 1e+21], "seebeck_coefficient_microvolt_per_K": {"300 K": [-784, -586, -389, -199], "600 K": [-849, -651, -452, -255], "900 K": [-877, -679, -480, -282]}, "seebeck_coefficient_with_scattering_by_density_of_states_microvolt_per_K": {"300 K": [-697, -499, -306, -146], "600 K": [-823, -625, -428, -239], "900 K": [-870, -672, -474, -278]}, "seebeck_coefficient_by_axis_microvolt_per_K": {"a": {"300 K": [-790, -592, -394, -203], "600 K": [-850, -652, -453, -255], "900 K": [-875, -677, -478, -279]}, "c": {"300 K": [-768, -570, -373, -185], "600 K": [-846, -647, -449, -253], "900 K": [-884, -686, -488, -290]}}, "conductivity_over_relaxation_time_1e18_per_ohm_m_s": {"300 K": [0.0093, 0.093, 0.92, 8.7], "600 K": [0.0072, 0.072, 0.72, 6.9], "900 K": [0.0061, 0.061, 0.61, 5.9]}, "conductivity_over_relaxation_time_by_axis_1e18_per_ohm_m_s": {"a": {"300 K": [0.01, 0.1, 1.0, 9.8], "600 K": [0.0082, 0.082, 0.82, 8.0], "900 K": [0.0069, 0.069, 0.69, 6.7]}, "c": {"300 K": [0.0073, 0.072, 0.72, 6.5], "600 K": [0.0052, 0.052, 0.51, 4.9], "900 K": [0.0044, 0.044, 0.44, 4.3]}}, "fermi_level_above_the_conduction_band_bottom_eV": {"300 K": [-0.16, -0.1, -0.04, 0.02], "600 K": [-0.39, -0.27, -0.16, -0.03], "900 K": [-0.64, -0.46, -0.28, -0.1]}, "conductivity_mass_in_electron_masses": {"300 K": [3.0, 3.0, 3.1, 3.2], "600 K": [3.9, 3.9, 3.9, 4.1], "900 K": [4.6, 4.6, 4.6, 4.8]}, "seebeck_mass_in_electron_masses": {"300 K": [9.5, 9.5, 9.6, 9.5], "600 K": [7.8, 7.8, 7.8, 7.6], "900 K": [6.5, 6.5, 6.5, 6.3]}, "highest_power_factor_over_relaxation_time_1e10_W_per_m_K2_s": {"300 K": 34, "600 K": 45, "900 K": 47}, "doping_at_that_power_factor_per_cm3": {"300 K": 1e+21, "600 K": 1e+21, "900 K": 1e+21}, "seebeck_coefficient_at_that_power_factor_microvolt_per_K": {"300 K": -199, "600 K": -255, "900 K": -282}, "gap_of_these_bands_eV": 2.77}, "structure": {"cell": {"a": 6.678, "c": 6.177}, "sites": [["Hf", "4a", 0, 0, 0], ["Ti", "4a", 0, 0, 0.4995], ["O", "8b", 0, 0.1923, 0.2641], ["O", "8b", 0, 0.1966, 0.7374]], "relaxed_in": "r²SCAN", "starting_structure": "a calculated one from the Alexandria database"}, "ground_state": {"method": "r²SCAN", "program": "dft", "energy_above_hull_meV_per_atom": 50, "magnetic_order": "none"}, "notes_on_the_results": {"notes": ["The bands have a gap of 2.77 eV, against a gap of 2.78 eV without spin–orbit coupling.", "Within 0.3 eV of their bottom, the conduction bands have minima at the zone-boundary point k = (0.5, 0.5, 0) (2 valleys, shared by 2 bands), at the zone-boundary point k = (1, 0, 0) (one valley, shared by 2 bands, 0.15 eV higher), at Γ (one valley, 0.17 eV higher) and at Γ (one valley, 0.21 eV higher). Here k is in the reciprocal axes of the conventional cell. Valleys with a barrier of under 15 meV between them count as one.", "The highest power factor is sought among the dopings of 10¹⁷ to 10²¹ per cm³ that give the coefficient the carriers' own sign, and leave the Fermi level within 0.5 eV of the gap. At 300, 600 and 900 K it is still rising at one of those limits.", "The remaining notes are on the crystal's structure and ground state.", "Another structure of this formula, one from the Materials Project in space group P1, lies 21 meV per atom below the crystal."]}, "run_times": {"this_property": ["r²SCAN+SOC single point with band energies, 3 runs (12 atoms, 4×4×4 k-mesh): from 15 s (bands at 36 k-points) to 33 s (bands at 149 k-points) on 16 vCPUs (AMD EPYC), summing to 66 s.", "BoltzTraP2, band interpolation and Boltzmann transport (12 atoms, 26 bands, 190 irreducible k-points): 17 s on 4 vCPUs (AMD EPYC).", "BoltzTraP2, band interpolation and search for valleys (12 atoms, 26 bands, 190 irreducible k-points): 4 s on 4 vCPUs (AMD EPYC).", "Together these used 19 vCPU-minutes."]}}